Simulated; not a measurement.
{"defect": "a dangling bond on Si, backed by three Si (a centre of the Pb family)", "passivant": "P in place of the Si", "place": "0.9 Å into the Si from interface 1, Si(001) under Si₄O₅N₂", "stack": "Si₄O₅N₂ on Si(001)", "series": ["one dangling bond's passivants (at H119, a dangling bond on Si, backed by three Si (a centre of the Pb family)) in a stack of Si₄O₅N₂ on Si(001), by the passivant", "P in place of the Si on the dangling bonds in a stack of Si₄O₅N₂ on Si(001)"], "model": "The clean cell has 236 atoms and is 11.5 × 11.5 Å in the plane. It repeats 18 Å of Si and 11 Å of amorphous Si₄O₅N₂, with no vacuum. In the plane the Si has r²SCAN's lattice constant (a = 5.444 Å). The film is one small, fully bonded network of about 2.4 g/cm³, which stands in for the glass. The channel's atoms with one, two and three bonds to O or N number 4, 4 and 1 at interface 1, and 4, 5 and 3 at interface 2. The cell is one of 48 networks that were annealed by switching bonds under a model of springs, with six H atoms on chosen sorts of site. The learned potential PET-MAD relaxed the lowest, and r²SCAN chose among eight for a low energy, a clean gap, a small field in the channel and a usual density. The cell was aged until 47 anneals and pushes with PET-MAD proposed nothing that r²SCAN put 0.01 eV lower. r²SCAN then relaxed its atoms and its period. A real interface has many local structures, and this is only one.", "method": "Plane-wave PAW DFT in our DFT code, with waves that fade out about a cutoff of 510 eV and end at 561, the one k-point (¼, ¼, ¼) and 0.01 eV of Gaussian smearing. The meta-GGA r²SCAN and the screened hybrid HSE06 each relaxed all the atoms, at a fixed lattice. The learned potential PET-MAD, which knows no charge, relaxed 10 starts of the bare defect and 16 with the passivant, and proposed their forms. Rough neutral single points, and then the relaxed states' orbitals, suggested which charges could be stable with the Fermi level between about -1.6 and 2.7 eV on HSE06's scale below. No charge past ±4 was tried, nor past ±2 in a cell that differs from the clean one only by an O atom or an added H. r²SCAN relaxed the likeliest forms, and any that were built by rule, with the charge +1, 0 or −1 when bare and +2, +1, 0, −1 or −2 with the passivant. HSE06 relaxed the lowest of them, and further starts. Each charge's lowest state was then solved again with a free spin and a search for lower electronic states. A charge counts only if it stays at the defect, and its periodic images are removed by this study's own solution of Komsa and Pasquarello's model for layered dielectrics. The single points are only of the charges that HSE06 holds. So small a cell can't show a shallow level. A layer's band edges are calculated apart, in the same functional on a k-mesh, and lined up by the potential at its inner atoms. They are the bulk material's, and lack a thin layer's confinement, though a monolayer's are those of the lone sheet. A crystal's have r²SCAN's shift from spin–orbit coupling, which nothing else has, and a glass's lie in the tails of its bands. No energy has vibrations or temperature.", "known_errors": "Against 10 measured activation energies of H₂'s reaction with dangling bonds and of the H's loss, with zero-point terms, HSE06 was 0.35 eV off on average (16% of their size). That missed our marks, but beat predicting no change between like cases. The others' mean misses were: HISS 0.36 eV (17%), r²SCAN 0.39 eV (18%). At the Si and Ge of a channel, its barriers counted from H₂ in the gas were on average 0.33 eV too low (21%), and its energies to free an H atom 0.48 eV too high (18%). Some of the measured barriers count from H₂ dissolved in the oxide, which could move that first error by 0.1 eV (6%) either way. Those are all in Si, SiGe, SiC or SiO₂, and no other material's, passivant's or step's energy was checked. r²SCAN's anharmonic X–H stretches were on average 2.6% from 12 measured ones, some of them on free surfaces. That failed our check, as it did no better between like cases than predicting no change. Against 10 measured levels of dangling bonds at Si and SiC under SiO₂, HSE06 was 0.58 eV off on average (28% of the gap). That failed our check, as it did no better between like cases than predicting no change. On Si its +1/0 levels were on average 0.31 eV too low (28%), and its 0/−1 levels 0.13 eV too high (12%). On SiC those of a C adatom over a second-layer C, which may not be the measured centre, were 2.01 eV too high (62%). Against 46 measured levels of main-group defects in bulk crystals, placed in the middle of such stacks' channels, HSE06 gave a value for 43, and was 0.13 eV off on average (7% of the gap). That missed our marks, but beat predicting no change between like cases. Against 24 measured levels of transition metals placed likewise, HSE06 was 0.18 eV off on average (13% of the gap). That passed our check. Against 9 measured levels in insulators, which are less surely assigned, HSE06 gave a value for 7, and was 0.54 eV off on average (8% of the insulator's calculated gap), mostly too low. That missed our marks, but beat predicting no change between like cases. Against 36 measured valence offsets at insulators, HSE06 was 0.73 eV off on average (36% of their size), mostly too low. That missed our marks, but beat predicting no change between like cases. HSE06's isotropic hyperfine couplings were a median of 22% from 9 measured ones. That missed our marks, but beat predicting no change between like cases. A 4×4 k-mesh moved r²SCAN's formation energies of seven defects by up to 0.03 eV (about 1%) in a stack on Si that is 12 Å wide, and a Si vacancy's by 0.18 eV (about 5%) in one of 11 Å. The search for forms had one round unless the method says two, and it can miss a lower one, above all in a glass. After one round, a harder search put some charge over 0.1 eV lower in r²SCAN in 18 of 70 random defects, by 0.55 eV on average (19% of those formation energies) and up to 1.3. After two, a third round did so in 8 of 50 others, by 0.47 eV on average (23% of those formation energies) and up to 1.0. A state with fewer than two unpaired electrons had our DFT code's light search for lower electronic states, and its standard one lowered none of 180 such states. In 139 defects, VASP's r²SCAN levels on the same structures differed by 0.02 eV on average (0.8% of the first layer's HSE06 gap). In 73 cases drawn at random, a wider search from another seed found a passivated form over 0.1 eV lower in r²SCAN for 21, by up to 3.44 eV (74% of its binding energy). In 69 cases, VASP's r²SCAN binding energy on the same structures differed by 0.03 eV on average (0.5%).", "notes": ["Bare: At a level outside the gap of Si, one of the two charges would in time give its carrier to those bands. It stays at the defect here, since this thin cell's gap is wider or its own atoms hold it.", "With the passivant: None of the other charges that were tried gave HSE06 a deep level in that range. This cell can't show a shallow level."], "conventions": "Edges, levels and orbitals count from each functional's own valence edge of Si, where that layer comes nearest to the bare defect. A built-in field makes that edge vary with depth, which moves any energy that changes the charge. A binding energy is what it takes to remove the passivant, and a reaction energy is negative where passivation gives energy off. A solid element has its r²SCAN structure, a dense k-mesh, and no spin unless it's Cr, Mn, Fe, Co or Ni. An energy at an edge or at mid-gap has the Fermi level there in Si, and each defect in its lowest held charge. Atoms keep their numbers in the clean stack, added ones follow those, and z runs across the layers. Each near atom is at its periodic image nearest the defect, so a bond may cross the cell's edge. An IAO charge is an atom's charge in our DFT code's intrinsic atomic orbitals.", "band_edges_eV": {"HSE06": {"Si": {"valence": 0.0, "conduction": 1.13}, "amorphous Si₄O₅N₂": {"valence": -2.5, "conduction": 3.51}}, "HISS": {"Si": {"valence": 0.0, "conduction": 1.41}, "amorphous Si₄O₅N₂": {"valence": -2.82, "conduction": 4.04}}, "TASK": {"Si": {"valence": 0.0, "conduction": 1.0}, "amorphous Si₄O₅N₂": {"valence": -2.38, "conduction": 4.25}}, "r²SCAN": {"Si": {"valence": 0.0, "conduction": 0.76}, "amorphous Si₄O₅N₂": {"valence": -2.1, "conduction": 2.94}}, "G₀W₀ from HSE06, in the bulk crystal, on HSE06's scale, with no like correction to the defect's levels": {"known_error": "G₀W₀'s edges aren't shown to be better than the hybrids'. It has no vertex terms or vibrations, its gap of Si is 1.41 eV, or 26% over the 1.12 measured at room temperature, and a start from r²SCAN made seven crystals' gaps 6 to 15% narrower.", "Si": {"valence": -0.55, "conduction": 0.86}}}, "reaction_energy_at_mid-gap_eV": {"exchanging atoms with black P and Si": {"HSE06": -1.41, "HISS": -1.45, "r²SCAN": -1.37}}, "effect on the gap of Si": {"bare, it has a deep level in the gap; with the passivant, it is neutral across the gap": ["HSE06"], "bare, it is neutral across the gap; with the passivant, it is neutral across the gap": ["HISS", "r²SCAN"]}, "lowest_held_charges_as_the_Fermi_level_rises_through_that_gap": {"bare": {"HSE06": ["0", "−1"], "HISS": ["0"], "TASK": ["0", "−1"], "r²SCAN": ["0"]}, "passivated": {"HSE06": ["0"], "HISS": ["0"], "r²SCAN": ["0"]}}, "charge_transition_levels_eV": {"bare": {"+1/0": {"HSE06": -0.16, "HISS": -0.07, "TASK": -0.35}, "0/−1": {"HSE06": 1.08, "HISS": 1.42, "TASK": 0.94, "r²SCAN": 0.83}}, "passivated": "No deep level was found."}, "agreement_of_the_functionals": {"all_give_the_reaction_with_the_elements_one_sign": true, "all_give_one_effect_on_the_gap": false}, "bare_at_mid-gap_in_HSE06": [{"charge": "0", "net_spin_moment_mu_B": 1, "atoms": [{"atom": "Si112", "bonds_angstrom": {"Si103": 2.292, "Si104": 2.311, "Si118": 2.33}, "bond_angles_degrees": [116.6, 119.2, 124.2], "iao_charge": -0.13, "iao_charge_in_the_clean_stack": -0.01}], "largest_move_of_a_host_atom_angstrom": {"within 5 Å": 0.31, "beyond": 0.02}, "hirshfeld_spins": {"Si112": 0.58}, "hyperfine_couplings_MHz": [{"atom": "Si112", "isotope": "Si-29", "isotropic": -100.7, "principal_values": [-250.7, -26.3, -25.3]}, {"atom": "Si94", "isotope": "Si-29", "isotropic": -36.2, "principal_values": [-42.1, -33.6, -32.9]}, {"atom": "Si118", "isotope": "Si-29", "isotropic": 35.6, "principal_values": [32.3, 34.5, 40.0]}, {"atom": "Si93", "isotope": "Si-29", "isotropic": -33.9, "principal_values": [-39.4, -31.3, -30.8]}], "localised_orbitals": [{"eV": -0.19, "spin": "up", "filling": 1.0, "share_on_the_near_atoms": 0.6, "largest_shares": {"Si112": 0.35}}, {"eV": 1.33, "spin": "down", "filling": 0.0, "share_on_the_near_atoms": 0.54, "largest_shares": {"Si112": 0.3}}], "included_correction_for_periodic_images_eV": 0.0}], "passivated_in_HSE06": [{"charge": "0", "net_spin_moment_mu_B": 0, "atoms": [{"atom": "P237", "bonds_angstrom": {"Si103": 2.242, "Si104": 2.258, "Si118": 2.264}, "bond_angles_degrees": [112.9, 118.1, 121.4], "iao_charge": -0.38}], "new_bonds_angstrom": {"Si103–P237": 2.24, "Si104–P237": 2.26, "Si118–P237": 2.26}, "largest_move_of_a_host_atom_angstrom": {"within 5 Å": 0.12, "beyond": 0.04}, "included_correction_for_periodic_images_eV": 0.0, "near_atoms_angstrom": {"P237": [0.0, 0.0, 0.0], "Si103": [-1.88, 0.25, -1.19], "Si104": [1.86, 0.42, -1.2], "Si118": [0.05, 0.42, 2.22], "N139": [1.76, 0.38, 2.49], "N129": [-0.61, -1.07, 2.95], "N134": [-0.75, 1.95, 2.79], "Si94": [1.92, -1.57, -2.53], "O224": [-0.42, -3.31, 1.19], "Si91": [-1.94, -1.62, -2.66], "Si117": [-3.65, 0.43, 0.41], "Si169": [0.01, -2.7, 2.61], "Si160": [2.62, -1.13, 2.46], "Si113": [3.77, 0.44, 0.24], "O213": [-3.13, 1.6, 1.47], "O223": [1.62, -2.4, 2.5], "O207": [3.57, -0.96, 1.13]}}], "charges_tried_and_not_held_with_the_passivant": {"HSE06": {"+1": "a hole lay in the stack's own filled states, wholly or in part"}, "r²SCAN": {"+2": "a hole lay in the stack's own filled states, wholly or in part", "+1": "a hole lay in the stack's own filled states, wholly or in part", "−1": "an electron lay in the stack's own empty states, wholly or in part", "−2": "an electron lay in the stack's own empty states, wholly or in part"}}, "run_times": ["r²SCAN relaxation in our DFT code, 14 runs (235 to 236 atoms): 60 to 417 s each on 16 vCPUs (AMD EPYC, Intel Xeon).", "search of the defect's forms with the learned potential PET-MAD, 2 runs (235 atoms): 244 to 318 s each on 16 vCPUs (Intel Xeon).", "r²SCAN single point with a search for lower states in our DFT code, 8 runs (235 to 236 atoms): 84 to 299 s each on 16 vCPUs (AMD EPYC).", "r²SCAN rough single points on the proposed forms in our DFT code, 3 runs (235 atoms): 32 to 75 s each on 16 vCPUs (AMD EPYC, Intel Xeon).", "HSE06 relaxation in our DFT code, 3 runs (235 to 236 atoms): 222 to 1,338 s each on 16 vCPUs (AMD EPYC, Intel Xeon).", "HSE06 single point with a search for lower states in our DFT code, 4 runs (235 to 236 atoms): 29 to 34 s each on one H200.", "HSE06 relaxation in our DFT code, 3 runs (235 atoms): 13 to 20 s each on one H200.", "HISS single point with a search for lower states in our DFT code, 3 runs (235 to 236 atoms): 48 to 75 s each on one H200.", "HISS single point with a search for lower states in our DFT code, 2 runs (235 atoms): 48 to 53 s each on one H100.", "TASK single point with a search for lower states in our DFT code, 4 runs (235 to 236 atoms): 90 to 273 s each on 16 vCPUs (AMD EPYC).", "HSE06 single point with a search for lower states in our DFT code (235 atoms): 758 s on 32 vCPUs (AMD EPYC 9755)."]}